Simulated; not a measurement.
{"formula": "YbPtSb", "space_group": "F-43m", "property": "a calculation that gave no result", "of": {"calculation": "harmonic phonons", "settings": {"functional": "r2SCAN", "listed": true, "wide": true}}, "method": {"name": "harmonic phonons, for the crystal as relaxed in r²SCAN", "program": "dft"}, "notes": ["The remaining notes are on the crystal's structure and ground state.", "r²SCAN binds trivalent Yb too weakly, by about 0.6 eV for each Yb atom beyond its usual error, and divalent YbCl₂ by 0.4, in our tests against measurement. It also puts Yb's filled 4f levels too high, which narrows the gap of a compound of divalent Yb or closes it.", "r²SCAN can give a metal moments that are too large, or that the real one lacks, and can choose the wrong order."], "caution": "The crystal's structure or ground state is in some doubt; see the notes after the results.", "structure": {"cell": {"a": 6.568}, "sites": [["Yb", "4a", 0, 0, 0], ["Pt", "4c", 0.25, 0.25, 0.25], ["Sb", "4b", 0.5, 0.5, 0.5]], "relaxed_in": "r²SCAN", "starting_structure": "a calculated one from the Materials Project"}, "ground_state": {"method": "r²SCAN", "program": "dft", "energy_above_hull_meV_per_atom": 5, "magnetic_order": "antiferromagnetic", "kind_of_order_is_decided_in_this_method": false}, "notes_on_the_results": {"notes": ["It was stopped before it finished.", "The remaining notes are on the crystal's structure and ground state.", "The crystal lies 5 meV per atom above another structure of this formula, one built by analogy with a form of CaPtSb, in space group Pnma.", "The magnetic order is undecided, since the states that were compared may fill their orbitals differently."]}, "run_times": {"this_calculation": ["r²SCAN single point, with its SCF unconverged, 38 runs (spin-polarised): from 12 min (6 atoms, 1,280 k-points) to 98 min (12 atoms, 640 k-points) on 16 vCPUs, summing to 26 h.", "r²SCAN single point, with its SCF unconverged, 24 runs (24 atoms, 320 k-points, spin-polarised): 23 min to 2.0 h each on 32 vCPUs, summing to 25 h.", "r²SCAN single point (6 atoms, 1,280 k-points, spin-polarised): 39 min on 16 vCPUs (Intel Xeon).", "r²SCAN single point, 5 runs (6 atoms, 1,280 k-points, spin-polarised): 22 to 98 min each on 32 vCPUs, summing to 4.3 h.", "Together these used 1366 vCPU-hours."]}}